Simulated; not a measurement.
{"formula": "V2SiO4", "space_group": "Pnma", "property": "lattice thermal conductivity", "of": {"temperature_K": 600}, "method": {"name": "the phonons' Boltzmann equation with three-phonon, four-phonon and isotope scattering but none by spins, and wave-like tunnelling between branches, on forces from r²SCAN+U", "program": "The DFT code, phono3py 4.13 and FourPhonon 1.3, with our own scripts for the force constants", "known_error": "In our test of r²SCAN near 300 K on 44 crystals that are bonded in three dimensions, it lay typically 13% above single crystals' measured values and 50% above polycrystals', and one in ten was off by a factor of 2. None of those was a metal or a magnet, or held hydrogen."}, "notes": ["The crystal is taken as perfectly ordered, and any mixing of its elements on one kind of site, as in a solid solution, would usually lower the conductivity, and greatly if their masses differ widely.", "The conductivity is a mean over directions, for the perfect lattice as it is at 0 K, whether or not that survives to this temperature.", "The force constants were fitted to the forces in 50 randomly displaced supercells, with Born charges found by perturbation theory with PBEsol+U, on the crystal as relaxed in that, with a U of 2.4 eV on V.", "The strongest bonds set the cubic forces' share, which says little of a loosely held atom.", "The carriers' medians are weighted by the heat that each mode carries, and that of the free path needn't be the product of the other two. These medians follow whichever modes still carry the heat, so more scattering can raise them.", "Branches are counted from the lowest at each wavevector.", "The phonons' mesh has 189 wavevectors, and a listed mode's share of the heat is that of all its equivalent wavevectors together. The modes nearest Γ also stand for the longer waves that the mesh misses, so their shares, and those of the lowest frequencies, depend on the mesh.", "Tunnelling between branches is in the conductivity, and is left out of the shares of the heat and of the medians.", "The grains' walls are taken to scatter every phonon. The values by axis within one grain have the bulk crystal's tunnelling.", "An element's sites are numbered in the order in which the structure lists them.", "The heat capacity and the diffusivity too are the vibrations' alone.", "Wavevectors q are in the reciprocal axes of the conventional cell.", "The remaining notes are on the crystal's structure and ground state.", "A non-collinear magnetic order, of which none was calculated, may be lower.", "In our tests on oxides, the gap in r²SCAN with a U missed measured ones by 0.5 eV on average, and was about as often too wide as too narrow.", "r²SCAN+U can choose the wrong magnetic order, or give one to a crystal that really has none."], "caution": "The crystal's structure or ground state is in some doubt; see the notes after the results.", "structure": {"cell": {"a": 10.484, "b": 6.076, "c": 4.862}, "sites": [["V", "4a", 0, 0, 0], ["V", "4c", 0.2274, 0.25, 0.494], ["Si", "4c", 0.4053, 0.25, 0.9281], ["O", "4c", 0.05, 0.25, 0.7066], ["O", "4c", 0.405, 0.25, 0.2605], ["O", "8d", 0.1614, 0.5362, 0.2786]], "relaxed_in": "r²SCAN+U (U = 1 eV on V)", "starting_structure": "a calculated one from the Alexandria database"}, "values": {"conductivity_W_per_m_K": 9.0, "conductivity_by_axis_W_per_m_K": {"a": 7.1, "b": 8.8, "c": 11}, "isotopically_pure_conductivity_W_per_m_K": 9.0, "conductivity_in_100_nm_grains_W_per_m_K": 6.2, "conductivity_by_axis_within_one_100_nm_grain_W_per_m_K": {"a": 4.6, "b": 6.1, "c": 7.9}, "frequency_below_which_heat_is_carried_in_100_nm_grains_cm-1": {"50%": 106, "90%": 258}, "percent_of_heat_by_the_lowest_three_branches_in_100_nm_grains": 56, "lattice_thermal_diffusivity_mm2_per_s": 2.7, "isochoric_heat_capacity_MJ_per_m3_K": 3.34, "heat_carriers": {"median_free_path_nm": 33, "median_speed_km_per_s": 3.9, "median_lifetime_ps": 7.7, "percent_of_heat_capacity_that_carries_half_the_heat": 0.8}, "frequency_below_which_heat_is_carried_cm-1": {"50%": 86, "90%": 211}, "percent_of_heat_by_frequency_cm-1": {"0 to 50": 19, "50 to 100": 41, "100 to 150": 21, "150 to 200": 8, "200 to 250": 4, "250 to 300": 4, "over 300": 4}, "percent_of_heat_by_branch": {"1": 30, "2": 20, "3": 17, "4": 6, "5": 6, "6": 2, "7 to 84": 19}, "modes_that_carry_the_most_heat": [{"branch": 3, "at": "q = (0, 0, 1/9)", "equivalent_wavevectors": 2, "frequency_cm-1": 62, "speed_km_per_s": 8.0, "lifetime_ps": 26, "percent_of_heat": 4.2}, {"branch": 1, "at": "q = (0, 1/7, 0)", "equivalent_wavevectors": 2, "frequency_cm-1": 32, "speed_km_per_s": 4.0, "lifetime_ps": 87, "percent_of_heat": 3.6}, {"branch": 1, "at": "q = (1/3, 0, 1/9)", "equivalent_wavevectors": 4, "frequency_cm-1": 51, "speed_km_per_s": 3.9, "lifetime_ps": 31, "percent_of_heat": 2.9}, {"branch": 1, "at": "q = (0, 1/7, 1/9)", "equivalent_wavevectors": 4, "frequency_cm-1": 40, "speed_km_per_s": 3.7, "lifetime_ps": 45, "percent_of_heat": 2.9}, {"branch": 2, "at": "q = (1/3, 1/7, 1/9)", "equivalent_wavevectors": 8, "frequency_cm-1": 61, "speed_km_per_s": 4.0, "lifetime_ps": 16, "percent_of_heat": 2.6}, {"branch": 1, "at": "q = (1/3, 0, 0)", "equivalent_wavevectors": 2, "frequency_cm-1": 42, "speed_km_per_s": 3.9, "lifetime_ps": 41, "percent_of_heat": 2.5}, {"branch": 3, "at": "q = (1/3, 0, 0)", "equivalent_wavevectors": 2, "frequency_cm-1": 72, "speed_km_per_s": 6.4, "lifetime_ps": 15, "percent_of_heat": 2.4}, {"branch": 3, "at": "q = (0, 1/7, 1/9)", "equivalent_wavevectors": 4, "frequency_cm-1": 87, "speed_km_per_s": 7.8, "lifetime_ps": 7.7, "percent_of_heat": 2.2}], "heat_capacity_weighted_anharmonic_linewidth_percent_of_frequency": 1.7, "cubic_forces_at_classical_thermal_displacements_percent_of_harmonic": 21, "four_phonon_percent_of_heat_carrying_phonons_scattering": 8, "tunnelling_percent_of_conductivity": 6}, "ground_state": {"method": "r²SCAN+U", "program": "dft", "energy_above_hull_meV_per_atom": 27, "magnetic_order": "antiferromagnetic", "kind_of_order_is_decided_in_this_method": false}, "notes_on_the_results": {"notes": ["The forces are those of the antiferromagnetic state that was calculated, at 0 K. Its spins then have less symmetry than the crystal, so the fit averages the force constants over their domains, and misses the harmonic forces by 1.0%. Heat that the spins carry is left out, and so is their scattering of phonons. That scattering would lower the lattice's part, above all where the spins are disordered. In our test at 300 K, MnF₂, MnO and MnTe, and NiO and Fe₂O₃ with a U, came out at 0.7 to 1.4 times their measured conductivities, but Cr₂O₃ at 3.4 times.", "The conductivity would be 8% higher without four-phonon scattering, and unchanged in the relaxation-time approximation.", "Our own correction for the longest sound waves, which phono3py's mesh samples poorly, gives 15% of the conductivity.", "Tunnelling isn't calculated again for the mean values without four-phonon scattering, with one isotope of each element and in grains, but is held at 0.56 W/(m K).", "By the fitted force constants, the lowest optical mode at Γ is 104 cm⁻¹, moving the atoms mostly along b, with 53% of its kinetic energy on V (48% on V1), 34% on O (14% on O1 and 10% on O2) and 14% on Si; and the lowest mode of the waves that double the cell, at q = (1/2, 0, 0), is 62 cm⁻¹, moving the atoms mostly along b, with 53% of its kinetic energy on V (29% on V1 and 24% on V2), 33% on O (16% on O3) and 14% on Si.", "A separate calculation of its harmonic spectrum, by frozen waves, found no imaginary mode at its own wavevectors.", "The remaining notes are on the crystal's structure and ground state.", "The crystal lies 27 meV per atom above another structure of this formula, one from the Materials Project in space group Fd-3m.", "The magnetic order is undecided, since the lowest states are too close to rank with confidence.", "In its magnetic order, a distortion shifts atoms by up to 0.04 Å, which is averaged out in the structure that is given."]}, "run_times": {"this_property": ["Drawing of randomly displaced supercells: 3 s on 4 vCPUs (AMD EPYC).", "r²SCAN+U single point, 54 runs (spin-polarised): from 20 s (112 atoms, 2 k-points) to 89 s (140 atoms, 6 k-points) on 16 vCPUs (AMD EPYC), summing to 39 min.", "PBEsol+U single point (28 atoms, 36 k-points, spin-polarised): 49 s on 4 vCPUs (AMD EPYC).", "PBEsol+U single point (28 atoms, 126 k-points, spin-polarised): 26 s on 16 vCPUs (AMD EPYC).", "PBEsol+U relaxation (28 atoms, 36 k-points, spin-polarised, 5 steps): 19 s on 16 vCPUs (AMD EPYC).", "PBEsol+U single point with band energies, 3 runs (28 atoms, 126 k-points, spin-polarised): from 36 s (bands at 15 k-points) to 58 s (bands at 93 k-points) on 16 vCPUs (AMD EPYC), summing to 2.2 min.", "PBEsol+U DFPT permittivity and Born charges with their ground state (28 atoms, 48 k-points, 192-point k-mesh for the field's response in a reduced basis, spin-polarised): 6.7 min on 16 vCPUs (AMD EPYC).", "phono3py and FourPhonon, phonon Boltzmann transport with three-phonon scattering and randomly sampled four-phonon processes, after a fit of force constants to given forces (28 atoms, 189 three-phonon q-points): 5.6 min on 16 vCPUs (Intel Xeon).", "Together these used 14 vCPU-hours."]}}